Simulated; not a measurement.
{"material": "amorphous Si₇₈Al₂₂ oxynitride with 76% N", "nominal_atomic_percent": {"Al": 9.28, "N": 43.93, "O": 13.87, "Si": 32.92}, "how_its_cells_were_made": "The learned potential PET-MAD-S 1.6 cooled 6 melts of about 102 atoms (starting temperature 3800 to 4200 K) at 84 to 92 K/ps, with its pressure corrected to DFT's, to 45% of their starting temperature, and then to 300 K in a few ps. VASP, in r²SCAN+rVV10 without spin, then relaxed each glass's atoms and volume at 0 K. Springs kept the hot anions from pairing. So fast a quench leaves more disorder than a real glass has, and the composition may really crystallise or unmix.", "cell": "Number 5 of 6. One cell's values scatter about the glass's.", "atoms_in_the_cell": {"Al": 9, "N": 43, "O": 13, "Si": 32}, "structure": {"method": "A learned potential's quench, last relaxed in r²SCAN+rVV10 by our DFT code.", "cubic_cell_side_angstrom": 10.288, "positions_angstrom": {"Al": [[4.37, 0.77, 1.06], [4.51, 8.64, 3.56], [9.95, 8.95, 9.56], [1.73, 1.82, 0.53], [9.34, 5.76, 8.61], [6.52, 7.53, 5.06], [9.42, 2.86, 9.43], [5.72, 4.88, 6.83], [6.56, 0.05, 3.29]], "N": [[6.31, 8.15, 3.25], [0.94, 7.32, 3.58], [3.28, 2.19, 4.68], [1.01, 9.89, 8.52], [2.6, 7.71, 9.45], [7.82, 2.21, 8.92], [5.17, 9.11, 5.44], [2.67, 0.11, 0.34], [7.73, 0.41, 1.93], [6.69, 5.81, 5.54], [4.74, 4.08, 0.63], [6.11, 4.67, 8.76], [9.81, 1.88, 3.31], [9.55, 5.8, 5.23], [7.03, 0.82, 4.9], [4.15, 7.15, 7.04], [2.69, 5.73, 1.59], [4.18, 4.65, 5.84], [3.11, 8.21, 1.97], [9.58, 4.7, 2.76], [1.83, 6.26, 5.88], [3.3, 4.95, 8.52], [5.64, 0.13, 10.26], [8.81, 7.28, 2.7], [1.86, 0.21, 3.1], [9.39, 7.58, 8.39], [4.78, 6.69, 10.06], [7.1, 5.67, 1.28], [2.29, 3.09, 9.69], [6.42, 3.15, 6.66], [3.69, 7.03, 4.19], [3.09, 2.31, 1.83], [0.79, 3.69, 5.04], [4.89, 2.25, 8.78], [9.35, 4.62, 10.07], [4.64, 0.24, 2.87], [8.46, 10.01, 9.7], [3.83, 9.84, 8.02], [0.9, 1.01, 5.69], [6.44, 0.24, 7.63], [9.08, 0.03, 7.18], [7.61, 8.5, 6.1], [0.41, 8.91, 1.16]], "O": [[3.84, 4.41, 3.3], [0.16, 2.18, 8.15], [8.3, 3.49, 4.93], [5.81, 3.04, 4.1], [8.05, 3.05, 1.56], [2.5, 8.88, 5.77], [0.66, 4.83, 7.69], [8.52, 4.84, 7.36], [7.14, 8.27, 0.75], [10.15, 1.84, 0.65], [0.01, 8.36, 5.94], [2.36, 2.94, 7.03], [9.77, 9.6, 3.75]], "Si": [[3.73, 6.6, 8.62], [1.86, 2.43, 5.61], [0.42, 0.59, 4.07], [1.35, 7.8, 5.37], [4.35, 3.58, 4.58], [9.76, 6.17, 3.57], [3.26, 1.26, 3.27], [7.2, 9.88, 0.49], [4.0, 3.57, 9.44], [3.33, 7.08, 0.62], [1.96, 9.5, 1.65], [6.46, 3.01, 8.34], [6.86, 2.46, 5.22], [8.89, 1.67, 1.82], [5.13, 0.53, 8.65], [10.02, 8.46, 2.63], [1.95, 3.92, 8.25], [8.12, 5.06, 5.83], [0.64, 5.1, 6.01], [3.53, 6.17, 5.69], [3.5, 4.1, 1.77], [0.32, 0.72, 7.39], [8.54, 4.6, 1.27], [2.51, 9.44, 9.08], [9.05, 8.55, 6.98], [6.64, 9.9, 6.07], [5.83, 5.32, 0.05], [2.57, 6.82, 2.94], [7.21, 7.29, 2.02], [3.95, 8.83, 6.6], [7.98, 0.6, 8.36], [9.74, 3.44, 3.96]]}}, "density": {"method": "The volume that VASP's r²SCAN+rVV10 gave after the learned potential's quench.", "known_error": "It was 4% from the measured density (root mean square) in 45 oxide glasses and dense films.", "g_per_cm3": 2.98}, "thermal_conductivity": {"method": "Calculated by the harmonic theory of Allen and Feldman, in r²SCAN+rVV10 without spin, by our plane-wave PAW DFT code. That relaxed the cell's atoms again at its volume, to 0.003 eV/Å, and found its force constants by perturbation theory, at 500 eV and Γ. They were interpolated to 4×4×4 wavevectors, with the long-ranged forces of the Born charges. A mode's diffusivity sums its couplings to the others by the heat flux, and we gave that sum's delta function a Gaussian's standard deviation of 1.8 meV, which is four spacings of the lower half of the modes. The modes have Bose–Einstein statistics, and the structure is frozen at every temperature. Anharmonicity, the long free paths of sound waves, any electrons' heat and a film's interfaces are left out.", "known_error": "It usually reads low, and it failed its check on films. For about 55 bulk oxide glasses at room temperature, it gave a median 0.8 of the measured value, and 0.65 to 1.1 for eight in ten. About a quarter of those were measured as diffusivities, which we multiplied by our own heat capacities. For 19 oxide and nitride films the median was 0.8 too, but that range was 0.5 to 1.6, and it predicted the changes between one laboratory's films no better than assuming none. In–Zn and In–Ga–Zn oxides read 0.45 to 0.75, and no oxide of Hf or Zr could be checked. Other temperatures are nearly unchecked, and the cold values can be much lower still, as Si₃N₄'s was at 100 K.", "cautions": ["Some of these results are doubtful; see the notes after them."], "at_300_k_w_per_m_k": 1.39, "along_x_y_and_z_at_300_k_w_per_m_k": [1.36, 1.4, 1.42], "by_temperature_w_per_m_k": {"100 K": 0.515, "150 K": 0.833, "200 K": 1.08, "250 K": 1.26, "300 K": 1.39, "400 K": 1.57, "500 K": 1.68, "600 K": 1.75}, "notes_on_the_results": {"cautions": ["In this cell, halving or doubling the Gaussian changes the value at 100 K by 17%."]}}, "dielectric_response": {"method": "Perturbation theory in r²SCAN+rVV10 by our DFT code, on a shifted 2×2×2 mesh, with the ions' part from the harmonic modes at Γ. One soft mode can dominate that part in a cell.", "known_error": "These weren't themselves checked against measurements. In 356 oxide cells both constants were a median 2% above those of a method in VASP, whose static constant erred by about 25% against measured oxides. That one was 1.6 to 1.8 times too high for five of nine films with much La or Zr, and only 0.4 to 0.6 of the four highest measured constants, those of Nb₂O₅, SrTa₂O₆, LaLuO₃ and a bismuth borate.", "electronic_dielectric_constant": 3.72, "static_dielectric_constant": 8.24, "mean_born_charges_e": {"Al": 2.8, "N": -2.39, "O": -2.03, "Si": 3.25}}, "run_times": ["r²SCAN+rVV10 relaxation, perturbation theory with a field and Allen–Feldman sums in our DFT code (97 atoms): 315 s on 16 vCPUs (AMD EPYC)."]}